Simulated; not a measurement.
{"formula": "TiO", "space_group": "Pm", "property": "plasma frequency and Fermi velocity", "method": {"name": "r²SCAN+U (U = 1.4 eV on Ti)", "program": "The DFT code and BoltzTraP2 26.3.1", "known_error": "In our tests on 28 metals, its plasma frequencies missed the measured ones by 13% in the median and were mostly too high, most of all in the magnets Fe and FeSn, at 1.7 and 2.6 times the measured."}, "notes": ["BoltzTraP2 interpolated the bands from 414 irreducible k-points. The sums over the Fermi surface are at 300 K, without spin–orbit coupling. The plasma frequency is Drude's, unscreened. All electrons are taken to have one mean free path λ, which isn't calculated. Correlations that make electrons heavier are left out.", "These figures depend on the U, and this method can leave a real Mott insulator metallic.", "These are the figures of the magnetic order that is given, and can change much with that order.", "The remaining notes are on the crystal's structure and ground state.", "r²SCAN+U can choose the wrong magnetic order, or give one to a crystal that really has none.", "A U can give moments to a compound with one d electron that really has none, as it does the metal SrVO₃, and VO₂, whose ions really pair."], "caution": "Some of these results are doubtful; see the notes after them.", "values": {"plasma_frequency_eV": 0.65, "rms_fermi_velocity_1e5_m_per_s": 1.56, "resistivity_times_mean_free_path_1e-16_ohm_m2": 190, "lowest_plasma_frequency_eV": 0.59, "highest_plasma_frequency_eV": 0.72, "resistivity_times_mean_free_path_along_best_axis_1e-16_ohm_m2": 168, "resistivity_times_mean_free_path_along_worst_axis_1e-16_ohm_m2": 215}, "structure": {"cell": {"a": 7.704, "b": 2.882, "c": 8.75, "beta": 100.6}, "sites": [["Ti", "1a", 0, 0, 0], ["Ti", "1a", -0.0007, 0, 0.6761], ["Ti", "1a", 0.3304, 0, 0.2215], ["Ti", "1a", 0.3325, 0, 0.5607], ["Ti", "1a", 0.6678, 0, 0.1179], ["Ti", "1a", 0.6684, 0, 0.7799], ["Ti", "1b", 0.0145, 0.5, 0.3391], ["Ti", "1b", 0.3368, 0.5, 0.8925], ["Ti", "1b", 0.6558, 0.5, 0.4513], ["O", "1b", 0.0802, 0.5, 0.8517], ["O", "1b", 0.1285, 0.5, 0.1582], ["O", "1b", 0.1278, 0.5, 0.5595], ["O", "1b", 0.3976, 0.5, 0.4033], ["O", "1b", 0.463, 0.5, 0.1067], ["O", "1b", 0.4665, 0.5, 0.7199], ["O", "1b", 0.765, 0.5, 0.2704], ["O", "1b", 0.774, 0.5, 0.9676], ["O", "1b", 0.7951, 0.5, 0.6606]], "relaxed_in": "r²SCAN+U (U = 1.4 eV on Ti)", "starting_structure": "a calculated one from the Open Quantum Materials Database"}, "ground_state": {"method": "r²SCAN+U", "program": "dft", "energy_above_hull_meV_per_atom": 64, "magnetic_order": "antiferromagnetic"}, "notes_on_the_results": {"notes": ["The plasma frequency is 0.72 eV along b, 0.64 normal to the bc plane and 0.59 along c, with a root mean square of 0.65. On their own k-mesh, these sums have 0.071 states per eV and atom at the Fermi level.", "The resistivity times λ is 168 × 10⁻¹⁶ Ω m² along b, 192 at 5° from the normal to the bc plane and 215 at 5° from c, with a harmonic mean of 190.", "In this method it has few carriers, whose number rests on a slight overlap of the bands, so these figures are only rough.", "The remaining notes are on the crystal's structure and ground state.", "Another structure of this formula, one from the Materials Project in space group P-62m, lies 51 meV per atom below the crystal.", "The lowest calculated mixture of competing phases rests on the fitted energy of Ti, with which that metal's compounds are usually off by 0.1 eV for each of its atoms, and seldom by over 0.3. Alloys and other metal-rich compounds of Ti are left out in r²SCAN+U, and one of them might lower the mixture.", "The crystal comes out as a metal with its U, which suits insulators: a U favours moments, and an order of charges or orbitals that would open a gap can be missed."]}, "run_times": {"this_property": ["r²SCAN+U single point with band energies, 5 runs (36 atoms, 240 k-points, spin-polarised): from 5.4 min (bands at 63 k-points) to 13 min (bands at 414 k-points) on 16 vCPUs, summing to 41 min.", "BoltzTraP2, band interpolation and Boltzmann transport, 3 runs (36 atoms, 14 bands): from 3 s (63 irreducible k-points) to 3 s (414 irreducible k-points) on 4 vCPUs (AMD EPYC), summing to 9 s.", "Together these used 11 vCPU-hours."]}}